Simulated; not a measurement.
{"formula": "LiNi2AtO6", "space_group": "R3", "property": "relaxed structure and formation energy", "method": {"name": "r²SCAN+U (U = 2.4 eV on Ni)", "program": "our DFT code", "known_error": "On oxides and halides with a U in our tests, it missed measured formation enthalpies by 0.03 eV per atom and volumes by 1% on average."}, "notes": ["DFT took every step of the relaxation. No distortion of lower symmetry was looked for, except any that an order of spins or orbitals brings, so the crystal may be unstable against one.", "The values with spin–orbit coupling rest on a further run, with no atom moved and the spins started along c. All the others leave it out. In our tests on six compounds, our DFT code and VASP differed by 0.01 eV per atom on average in the coupling's effect on the formation energy.", "The hull is built from a list of measured and predicted phases of these elements, in the same method. Most of those were relaxed by a learned potential and then loosely by DFT, which in a few left the potential's cell as it was.", "The energies of the metals with a U, and of O₂, F₂ and Cl₂, each have a shift that is fitted to measured formation enthalpies.", "A label such as Ni1 counts that element's sites, in the structure's order.", "Our list of phases has no other structure of this formula, so none was compared.", "Nearly all the compounds of At from which the hull is built are copies of like elements' compounds, so a missing competing phase is likelier than usual.", "Spin–orbit coupling, left out unless a result names it, is strong in At. In our r²SCAN tests it raised four astatides' formation energies by 0.2 eV per At atom, lowered KAtF₄'s by as much, and narrowed the astatides' gaps by up to 0.9 eV.", "Astatine has no stable isotope, so this crystal is radioactive.", "In our tests on oxides of divalent Mn or Ni, the gap in r²SCAN with a U was mostly too narrow, by up to 1.8 eV.", "r²SCAN+U can choose the wrong magnetic order, or give one to a crystal that really has none."], "structure": {"cell": {"a": 5.193, "c": 14.14}, "sites": [["Li", "3a", 0, 0, 0], ["Ni", "3a", 0, 0, 0.213], ["Ni", "3a", 0, 0, 0.7213], ["At", "3a", 0, 0, 0.523], ["O", "9b", 0.0051, 0.3171, 0.1213], ["O", "9b", 0.0445, 0.6822, 0.2827]], "relaxed_in": "r²SCAN+U (U = 2.4 eV on Ni)", "before_relaxation": {"source": "a guess, made by putting other elements into another crystal's structure, with its cell estimated from like compounds, by learned potentials and a fit to DFT's volumes", "space_group": "R3", "cell": {"a": 5.132, "c": 13.124}, "sites": [["Li", "3a", 0, 0, 0], ["Ni", "3a", 0, 0, 0.2122], ["Ni", "3a", 0, 0, 0.7232], ["At", "3a", 0, 0, 0.5258], ["O", "9b", 0.028, 0.3393, 0.1219], ["O", "9b", 0.0444, 0.6705, 0.2787]]}}, "values": {"formation_energy_eV_per_atom": -0.97, "energy_above_hull_meV_per_atom": 83, "band_gap_eV": 0.75, "gap_is_direct": false, "least_direct_gap_eV": 0.82, "density_g_per_cm3": 6.49, "volume_Å3_per_atom": 11.01, "magnetic_order": "ferrimagnetic", "kind_of_order_is_decided_in_this_method": true, "net_moment_μB_per_formula_unit": 0.0, "formation_energy_with_spin_orbit_eV_per_atom": -0.898, "band_gap_with_spin_orbit_eV": 0.77, "dimensions_of_bonding": 3, "is_polar": true, "nearest_neighbours_Å": {"At–O": 2.01, "Li–O": 2.02, "Ni–O": 2.03}, "neighbours": {"Li": "6 O (3 at 2.02 and 3 at 2.37 Å) [LiO₆ octahedron, uneven bonds, angles 73 to 108°]", "Ni1": "6 O (3 at 2.03 and 3 at 2.09 Å) [NiO₆ octahedron, angles 83 to 98°]", "Ni2": "6 O (3 at 2.03 and 3 at 2.14 Å) [NiO₆ octahedron, angles 77 to 100°]", "At": "6 O (3 at 2.01 and 3 at 2.03 Å)", "O1": "1 At at 2.01 Å, 2 Ni at 2.03 and 2.09 Å and 1 Li at 2.37 Å", "O2": "1 Li at 2.02 Å, 1 At at 2.03 Å and 2 Ni at 2.03 and 2.14 Å"}, "shortest_distances_of_other_pairs_Å": {"Li–Ni": 3.01, "Ni–Ni": 3.74}, "lowest_mixture_of_other_formulas": [{"formula": "LiAtO3", "space_group": "Pnma", "share_of_atoms": 0.5, "formation_energy_eV_per_atom": -1.106, "structure_is_by_analogy": true}, {"formula": "Ni7O8", "space_group": "Fm-3m", "share_of_atoms": 0.429, "formation_energy_eV_per_atom": -1.166, "structure_is_from": "our own calculations"}, {"formula": "O2", "share_of_atoms": 0.071}], "energy_above_that_mixture_meV_per_atom": 83}, "notes_on_the_results": {"notes": ["Through its 6 O, Li shares a face with 1 Ni, edges with 3 Ni, and corners with 3 Ni and 6 At. Through its 6 O, Ni1 shares a face with 1 Li, edges with 3 At, and corners with 3 Li and 6 Ni (Ni–O–Ni 131 to 137°). Through its 6 O, Ni2 shares a face with 1 At, edges with 3 Li, and corners with 6 Ni (Ni–O–Ni 131 to 137°) and 3 At. Through its 6 O, At shares a face with 1 Ni, edges with 3 Ni, and corners with 6 Li and 3 Ni.", "The formation energy is relative to bcc Li, Ni's fitted energy, solid At₂ (a calculated form, as the solid has never been made) and O₂'s fitted energy.", "The relaxed crystal is itself among the listed phases, one built by analogy with a form of LiNi₂IO₆.", "Its opposed Ni moments are equal, as in an antiferromagnet, and it counts as ferrimagnetic only because no symmetry relates their sites.", "Occupations of the d shells' natural orbitals, out of 1 for each spin, with U = 2.4 eV on Ni: Ni1, majority 0.99 × 5 and minority 0.99 × 2, 0.98, 0.16 × 2; Ni2, majority 1.00 × 2, 0.99 × 3 and minority 0.99 × 3, 0.15 × 2.", "The band gap is indirect, from a point near k = (0.35, 0.15, 0.35) to Γ. Both edges of the gap belong to the spin of the positive moments. The least direct gap within one spin lies at Γ. Here k is in the reciprocal axes of the conventional cell.", "Spin–orbit coupling changes the gap by at most a third, and on average narrows the direct gaps by under a third of the least one, so the bands are taken not to be inverted by it."]}, "run_times": {"relaxation_and_ground_state": ["Our DFT code, r²SCAN+U single point, 11 runs (10 atoms): from 11 s (196 k-points, light settings) to 60 s (400 k-points, spin-polarised, light settings) on 4 vCPUs, summing to 6.6 min.", "Our DFT code, r²SCAN+U single point, 10 runs (spin-polarised): from 9 s (20 atoms, 98 k-points, light settings) to 46 s (20 atoms, 200 k-points, light settings) on 16 vCPUs, summing to 3.7 min.", "Our DFT code, r²SCAN+U relaxation, 7 runs (10 atoms): from 14 s (196 k-points, spin-polarised, 2 steps) to 2.1 min (196 k-points, 18 steps) on 16 vCPUs, summing to 7.2 min.", "Our DFT code, r²SCAN+U single point with band energies, 2 runs (10 atoms, 7×7×7 k-mesh, spin-polarised): 32 s (bands at 25 k-points) and 57 s (bands at 248 k-points) on 16 vCPUs (Intel Xeon).", "Our DFT code, r²SCAN+U single point with band energies (10 atoms, 100 k-points, bands at 12 k-points, spin-polarised): 32 s on 4 vCPUs (Intel Xeon).", "Our DFT code, r²SCAN+U+SOC single point with band energies, 2 runs (10 atoms, 100 k-points): 52 s (bands at 12 k-points) and 3.3 min (with a search for the band edges over many further k-points) on 16 vCPUs (Intel Xeon).", "Together these used 4.9 vCPU-hours."]}}